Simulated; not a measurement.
{"formula": "La3Cu2Ag4", "space_group": "C2/m", "property": "Bader charges", "method": {"name": "r²SCAN, with Bader's analysis of the density", "program": "our DFT code", "known_error": "In our tests on over 100 crystals, our DFT code's and VASP's mean charges of an element differed by 0.01 e in the median, and by about 0.3 e at most, in perchlorates, where our DFT code's match a calculation with all the electrons."}, "notes": ["Sites are numbered by element in the order of the structure's list, and are given only where an element's atoms differ by 0.05 e or more.", "A Bader charge is not an oxidation state: in a salt it's usually smaller, and in an alloy it also counts how the atoms share the space.", "Our own script averages the atoms' charges, and gives any maximum of the density on a bond between two like atoms of a non-metal or metalloid to those atoms.", "Electrons between the atoms, as in an electride, count as an atom's unless the density has a maximum there."], "values": {"mean_charges_e": {"La": 1.48, "Cu": -0.59, "Ag": -0.81}, "charges_of_unlike_sites_e": {"Ag1": -0.84, "Ag2": -0.79}, "mean_basin_volumes_Å3": {"La": 23.4, "Cu": 20.4, "Ag": 25.2}}, "structure": {"cell": {"a": 11.101, "b": 4.602, "c": 8.882, "beta": 111.06}, "sites": [["La", "2a", 0, 0, 0], ["La", "4i", 0.3303, 0, 0.3399], ["Cu", "4i", 0.3943, 0, 0.7234], ["Ag", "4i", 0.0528, 0, 0.3799], ["Ag", "4i", 0.2815, 0, 0.9362]], "relaxed_in": "r²SCAN", "starting_structure": "a calculated one from the Alexandria database"}, "ground_state": {"method": "r²SCAN", "program": "our DFT code", "energy_above_hull_meV_per_atom": 25, "magnetic_order": "none"}, "run_times": {"this_property": ["Our DFT code, r²SCAN single point with Bader charges (9 atoms, 480 k-points): 19 s on 16 vCPUs (AMD EPYC)."]}}